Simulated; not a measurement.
{"formula": "Ti12NiGa3", "space_group": "Pmmm", "property": "electric field gradients and quadrupole couplings", "method": {"name": "r²SCAN", "program": "our DFT code", "known_error": "In our tests on 74 crystals, none a known magnet or with a U, 83 quadrupole couplings lay typically 10% from the measured ones, but small ones can be far off, and in four salts with nearly degenerate d orbitals Fe's Mössbauer splittings were mostly 1.6 to 3 times too large."}, "notes": ["The gradients are for atoms at rest. Vzz is the tensor's principal value of largest size. A coupling is the size of eQVzz/h, for the isotope's tabulated quadrupole moment Q (Stone, IAEA, INDC(NDS)-0833, 2021). A site's number counts its element's sites in the structure's order.", "The gradient at Ni is less sure than the known error says. In our repeats of gradients over 0.3 × 10²¹ V/m² that passed our other checks, our DFT code's and VASP's sizes differed by over a quarter at 17 of 48 sites of Ni and 12 of 44 of Ir, against 4% of all others.", "The gradients are those of the magnetic state, whose order, uneven filling of the orbitals or slight distortion can give a site a gradient or an asymmetry that the structure's symmetry forbids. Where it makes a site's atoms differ, the largest is given. An NQR line leaves out the hyperfine field of that order, which would split it."], "caution": "Some of these results are doubtful; see the notes after them.", "structure": {"cell": {"a": 5.021, "b": 5.041, "c": 10.013}, "sites": [["Ti", "2i", 0.2568, 0, 0], ["Ti", "2j", 0.2496, 0, 0.5], ["Ti", "2r", 0, 0.5, 0.1205], ["Ti", "2r", 0, 0.5, 0.3741], ["Ti", "4v", 0.5, 0.2543, 0.2434], ["Ni", "1f", 0.5, 0.5, 0], ["Ga", "1h", 0.5, 0.5, 0.5], ["Ga", "2q", 0, 0, 0.2493]], "relaxed_in": "r²SCAN", "starting_structure": "a guess, made by putting other elements into another crystal's structure, and relaxing or resizing it with learned potentials"}, "values": {"sites": {"Ti1": {"Vzz_1e21_V_per_m2": 4.24, "asymmetry": 0.51, "isotope": "49Ti", "quadrupole_coupling_size_MHz": 25.3, "highest_NQR_line_MHz": 5.28}, "Ti2": {"Vzz_1e21_V_per_m2": 3.75, "asymmetry": 0.01, "isotope": "49Ti", "quadrupole_coupling_size_MHz": 22.4, "highest_NQR_line_MHz": 4.8}, "Ti3": {"Vzz_1e21_V_per_m2": 5.32, "asymmetry": 0.45, "isotope": "49Ti", "quadrupole_coupling_size_MHz": 31.8, "highest_NQR_line_MHz": 6.67}, "Ti4": {"Vzz_1e21_V_per_m2": 3.24, "asymmetry": 0.05, "isotope": "49Ti", "quadrupole_coupling_size_MHz": 19.3, "highest_NQR_line_MHz": 4.14}, "Ti5": {"Vzz_1e21_V_per_m2": 3.74, "asymmetry": 0.31, "isotope": "49Ti", "quadrupole_coupling_size_MHz": 22.3, "highest_NQR_line_MHz": 4.74}, "Ni": {"Vzz_1e21_V_per_m2": -0.5, "asymmetry": 0.42, "isotope": "61Ni", "quadrupole_coupling_size_MHz": 1.96, "highest_NQR_line_MHz": 1.01}, "Ga1": {"Vzz_1e21_V_per_m2": -0.59, "asymmetry": 0.28, "Vzz_axis": "along a", "isotope": "69Ga", "quadrupole_coupling_size_MHz": 2.45, "highest_NQR_line_MHz": 1.24}, "Ga2": {"Vzz_1e21_V_per_m2": -0.27, "asymmetry": 0.66, "Vzz_axis": "along c", "isotope": "69Ga", "quadrupole_coupling_size_MHz": 1.12, "highest_NQR_line_MHz": 0.598}}}, "ground_state": {"method": "r²SCAN", "program": "our DFT code", "energy_above_hull_meV_per_atom": 8, "magnetic_order": "antiferromagnetic", "kind_of_order_is_decided_in_this_method": false}, "notes_on_the_results": {"notes": ["By Löwdin's projections, Ga1's p orbital along the axis of Vzz holds 1.00 electrons, and the two across it 1.01 each on average; Ga2's p orbital along the axis of Vzz holds 1.00 electrons, and the two across it 1.00 each on average. These counts move charge from anions to cations, so they compare only between sites with like neighbours, and to about 0.03 electron. In our tests an imbalance of under 0.2 electron followed the gradient poorly.", "At Ti1, Ti2, Ti3, Ti4, Ti5 and Ni, a coarser mesh of k-points may change the gradient by up to a quarter, or by 0.04 × 10²¹ V/m² where it is small.", "The remaining notes are on the crystal's structure and ground state.", "The magnetic order is undecided, since the lowest states are too close to rank with confidence. DFT often gives a metal weak moments that the real one lacks, so this one's may not be real."]}, "run_times": {"this_property": ["Our DFT code, r²SCAN single point with electric field gradients, 2 runs (32 atoms, spin-polarised): 2.7 min (112 k-points) and 8.5 min (192 k-points) on 16 vCPUs (Intel Xeon).", "Our DFT code, r²SCAN single point (32 atoms, 192 k-points, spin-polarised): 3.2 min on 16 vCPUs (AMD EPYC).", "Together these used 3.8 vCPU-hours."]}}